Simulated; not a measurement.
{"subject": "Diffusion of one Ru adatom on Ni(111)", "series": ["Adatoms on Ni(111), in which the adatom changes", "Ru adatoms on metals' close-packed faces, in which the substrate's metal changes"], "substrate": "The cell has Ni₆₄ and one adatom, in 10.05 × 10.05 Å at 60°, and is 22.0 Å high. It was cut from the fcc crystal (a = 3.554 Å in RPBE), with close-packed rows along x, and its lowest 32 atoms are held. In RPBE the slab's moments of over 0.3 μB are all parallel. The clean slab was relaxed in each semilocal method, also from one random shake, which found nothing lower by over 0.02 eV. No other reconstruction was tried, whatever the real face does.", "method": {"RPBE": "Plane-wave PAW in the DFT code, with a cutoff of 420 eV (the middle of a smooth one), 3 × 3 k-points centred on Γ, Gaussian smearing of 0.15 eV extrapolated to zero, and a dipole correction. Spin is collinear, with a free moment. Each site and saddle is converged to 0.03 eV/Å on DFT's own forces, and each saddle's DFT curvature along its path is negative or nearly zero, unless a doubt says otherwise. Forces had an SCF tolerance of 1e-6 eV an atom, which is looser than the default. Each energy had the default, and the program's search for lower electronic states. In a magnetic slab that search keeps the order of the slab's moments.", "r²SCAN+rVV10": "Converged in the same way at its own lattice constant (-2.5%), with a cutoff of 510 eV. Its points began at RPBE's, and it had no search of its own for other sites or paths.", "search": "The learned potential PET-OMat-S v1.0.0, corrected to this case's 11 RPBE points, proposed the structures. From 6 unlike places it found 2 sites and traced 2 paths between sites, and 4 exchanges with one surface atom, of which DFT followed the lowest if it came within about 0.6 eV of the hops. Every energy here is DFT's, but which sites a saddle joins, and the stability of each point in other directions, rest on that corrected potential. An exchange that DFT didn't follow can still end far below the adatom's lowest site.", "left_out": "The energies have no zero-point or thermal part, and no spin–orbit coupling. The cell is neutral, and the surface has no defects but those named."}, "known_errors": ["Against 87 measured barriers on flat faces, mostly of metals, r²SCAN+rVV10's median error is 26% (0.08 eV), more often too high than too low, which misses our mark of 20%. Between cases that share an adatom or a substrate and differ by over 0.1 eV, it has the right order in 169 of 186 pairs, with a mean error of 47% of the mean difference. The measurements have errors too, and those of different laboratories sometimes differ severalfold. On the 67 that all three have, the median errors are 25% in r²SCAN+rVV10, 26% in PBEsol and 19% in RPBE.", "Against 26 measured adsorption energies of metal atoms, nearly all on metals, r²SCAN+rVV10's median error is 26% (0.53 eV; always guessing the measured median gives 15%), and it binds too strongly in 21. That misses our mark of 10%.", "A harder search from other starts, begun on another potential, was made for 24 random cases of this sort. It changed none of 31 barriers by over 0.03 eV, and 2 more had a value in only one of the searches. Rearranged structures are only met by chance, and it met one over 0.1 eV below the usual search's lowest in 1 of those cases. In one its lowest site was 1.6 eV (20%) higher.", "In 15 random cases on flat metals, two more layers with a finer k-mesh and more vacuum changed barriers by a mean of 0.01 eV (2% of their mean size) and at most 0.03 eV, and adsorption energies by a mean of 0.04 eV (1% or less of their mean size) and at most 0.14 eV. In 1 case the larger cell gave no barrier. In one more the two cells' lowest sites were unlike structures, 2.8 eV apart.", "In 11 random cases on flat metals, a wider cell changed barriers by a mean of 0.01 eV (3% of their mean size) and at most 0.07 eV, and adsorption energies by a mean of 0.04 eV (1% of their mean size) and at most 0.11 eV. In one more the two cells' lowest sites were unlike structures, 1.1 eV apart."], "meanings": "An adsorption energy is from the clean slab and the free atom, and is negative where the atom binds. A barrier for hopping is the highest saddle on the lowest route that was found from the adatom's lowest site to a copy of it, less that site's energy. A structure counts as rearranged, and not as a site, if an atom of the slab has left its place, or if the adatom lies over 2 Å below where it would touch the slab from above (by covalent radii).", "energies_eV": {"barrier for hopping, in the easiest direction": {"RPBE": 0.075, "r²SCAN+rVV10": 0.083}, "adsorption energy": {"RPBE": -3.971, "r²SCAN+rVV10": -4.623}}, "rates_per_second": {"about": "At 25, 100, 250 and 400 °C, for crossing one copy of that saddle from the site that its barrier counts from, by transition-state theory with no tunnelling or recrossing. Every method takes RPBE's prefactors, which treat the adatom alone, on a held slab, as a quantum harmonic oscillator. The prefactors haven't been checked against measurements, and an error of 0.1 eV in a barrier changes a rate 49-fold at 25 °C and 5.6-fold at 400 °C.", "hopping, in the easiest direction": {"prefactor": "2.1e12, 2.1e12, 2.1e12, 2.1e12 (from vibrations of 2.7, 2.7 and 5.6 THz at the site, and 3.5 and 5.6 THz across the saddle)", "RPBE": "1.1e11, 2.0e11, 3.9e11, 5.7e11", "r²SCAN+rVV10": "8.2e10, 1.6e11, 3.3e11, 4.9e11"}}, "routes_in_RPBE": {"barrier for hopping, in the easiest direction": "Routes of this height span the whole plane. On the corrected potential one of them has 2 moves, of 1.5 and 1.4 Å, and advances by (1.2, 2.2) Å."}, "sites_and_saddles_in_RPBE": {"lowest site": {"place": "an hcp hollow (above an atom of the second layer)", "nearest_neighbours_A": "3 Ni at 2.35", "height_over_the_clean_slab's_outermost_atom_A": 1.81, "most_displaced_atom_of_the_slab": "Ni, by 0.08 Å", "adatom's_Bader_charge_e": 0.05, "adatom's_Hirshfeld_moment_muB_along_the_top_layer's": 2.44, "change_in_the_work_function_eV": -0.52, "atoms_around_the_adatom_A": "Ru 0.00 0.00 0.00; Ni -1.32 0.76 -1.78; Ni 0.00 -1.53 -1.78; Ni 1.33 0.76 -1.78; Ni -2.51 -1.45 -1.78; Ni 0.00 2.90 -1.78; Ni 2.52 -1.45 -1.78; Ni 0.00 0.00 -3.84"}, "saddle of the hop": {"energy_over_the_lowest_site_eV": 0.075, "place": "a bridge", "nearest_neighbours_A": "2 Ni at 2.30, 1 Ni at 2.60", "height_over_the_clean_slab's_outermost_atom_A": 1.8, "most_displaced_atom_of_the_slab": "Ni, by 0.14 Å", "adatom's_Bader_charge_e": 0.05, "adatom's_Hirshfeld_moment_muB_along_the_top_layer's": 2.42, "change_in_the_work_function_eV": -0.51, "adatom's_rough_share_of_the_motion_along_the_path": 0.94, "atoms_around_the_adatom_A": "Ru 0.00 0.00 0.00; Ni 1.39 -0.11 -1.83; Ni -1.39 -0.11 -1.83; Ni 0.00 2.00 -1.67; Ni 0.00 -2.23 -1.68; Ni 2.54 2.08 -1.78; Ni -2.54 2.08 -1.78; Ni 2.53 -2.31 -1.80; Ni -2.54 -2.31 -1.80; Ni 0.00 -0.84 -3.83"}, "other site 1": {"energy_over_the_lowest_site_eV": 0.027, "place": "an fcc hollow (above no atom of the second layer)", "nearest_neighbours_A": "3 Ni at 2.35", "height_over_the_clean_slab's_outermost_atom_A": 1.84, "most_displaced_atom_of_the_slab": "Ni, by 0.07 Å", "adatom's_Bader_charge_e": 0.06, "adatom's_Hirshfeld_moment_muB_along_the_top_layer's": 2.44, "change_in_the_work_function_eV": -0.53, "atoms_around_the_adatom_A": "Ru 0.00 0.00 0.00; Ni -1.31 -0.76 -1.80; Ni 0.00 1.51 -1.80; Ni 1.31 -0.76 -1.80; Ni -2.51 1.45 -1.81; Ni 0.00 -2.91 -1.81; Ni 2.52 1.45 -1.81; Ni -1.25 0.72 -3.86; Ni 0.00 -1.45 -3.86; Ni 1.26 0.72 -3.86"}}, "clean_surface": {"work_function_eV": {"RPBE": 4.86, "r²SCAN+rVV10": 4.98}, "top_layer's_d_band_centre_from_the_Fermi_level_eV": {"RPBE": {"Ni": -1.41}}, "largest_Hirshfeld_moment_of_an_atom_muB": {"RPBE": 0.71, "r²SCAN+rVV10": 0.84}}, "free_atom": {"moment_muB": {"RPBE": 4.0, "r²SCAN+rVV10": 4.0}}, "run_times": ["r²SCAN+rVV10 relaxation of a bulk metal in the DFT code (1 atoms): 9 s on 8 vCPUs (AMD EPYC).", "r²SCAN+rVV10 relaxation of a clean slab (64 atoms): 390 s on 16 vCPUs (AMD EPYC).", "RPBE relaxation of a bulk metal in the DFT code (1 atoms): 8 s on 8 vCPUs (AMD EPYC).", "RPBE relaxation of a clean slab, 2 runs (64 atoms): 31 to 157 s each on 16 vCPUs (AMD EPYC).", "search for sites and paths on the learned potential PET-OMat-S v1.0.0 (65 atoms): 131 s on 8 vCPUs (AMD EPYC).", "RPBE single points that steer the search in the DFT code, 2 runs (65 atoms): 95 to 121 s each on 16 vCPUs (AMD EPYC).", "search for sites and paths on the learned potential PET-OMat-S v1.0.0, corrected to the DFT points so far, 3 runs (65 atoms): 59 to 203 s each on 8 vCPUs (AMD EPYC).", "RPBE points that settle a minimum, and its search for lower states, in the DFT code, 2 runs (65 atoms): 208 to 220 s each on 16 vCPUs (AMD EPYC).", "RPBE points that settle a saddle, and its search for lower states, in the DFT code (65 atoms): 273 s on 16 vCPUs (AMD EPYC).", "RPBE single point of a clean slab, with the search for lower states, in the DFT code (64 atoms): 146 s on 16 vCPUs (AMD EPYC).", "RPBE states of a free atom in the DFT code (1 atoms): 16 s on 8 vCPUs (AMD EPYC).", "RPBE single points for the adatom's vibrations in the DFT code, 2 runs (65 atoms): 303 to 323 s each on 16 vCPUs (AMD EPYC).", "r²SCAN+rVV10 single point of a clean slab, with the search for lower states, in the DFT code (64 atoms): 299 s on 16 vCPUs (AMD EPYC).", "r²SCAN+rVV10 states of a free atom in the DFT code (1 atoms): 43 s on 8 vCPUs (AMD EPYC).", "r²SCAN+rVV10 points that settle a minimum, and its search for lower states, in the DFT code, 2 runs (65 atoms): 507 to 606 s each on 16 vCPUs (AMD EPYC).", "r²SCAN+rVV10 points that settle a saddle, and its search for lower states, in the DFT code (65 atoms): 660 s on 16 vCPUs (AMD EPYC)."]}